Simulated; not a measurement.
{"formula": "SrLa3MgAlO8", "space_group": "Amm2", "property": "Bader charges", "method": {"name": "r²SCAN, with Bader's analysis of the density", "program": "our DFT code", "known_error": "In our tests on over 100 crystals, our DFT code's and VASP's mean charges of an element differed by 0.01 e in the median, and by about 0.3 e at most, in perchlorates, where our DFT code's match a calculation with all the electrons."}, "notes": ["Sites are numbered by element in the order of the structure's list, and are given only where an element's atoms differ by 0.05 e or more.", "A Bader charge is not an oxidation state: in a salt it's usually smaller, and in an alloy it also counts how the atoms share the space.", "Our own script averages the atoms' charges, and gives any maximum of the density on a bond between two like atoms of a non-metal or metalloid to those atoms.", "The remaining notes are on the crystal's structure and ground state.", "The gap in r²SCAN is typically 20 to 30% too narrow, by our tests."], "structure": {"cell": {"a": 5.396, "b": 5.415, "c": 12.601}, "sites": [["Sr", "2a", 0, 0, 0], ["La", "2a", 0, 0, 0.2799], ["La", "2b", 0.5, 0, 0.5041], ["La", "2b", 0.5, 0, 0.7825], ["Mg", "2b", 0.5, 0, 0.1374], ["Al", "2a", 0, 0, 0.6434], ["O", "2a", 0, 0, 0.4734], ["O", "2a", 0, 0, 0.8037], ["O", "2b", 0.5, 0, 0.3171], ["O", "2b", 0.5, 0, 0.968], ["O", "8f", 0.2435, 0.2397, 0.6443]], "relaxed_in": "r²SCAN", "starting_structure": "a calculated one from the Materials Project"}, "values": {"mean_charges_e": {"Sr": 1.58, "La": 2.1, "Mg": 1.74, "Al": 2.58, "O": -1.52}, "charges_of_unlike_sites_e": {"O1": -1.5, "O2": -1.52, "O3": -1.45, "O4": -1.48, "O5": -1.56}, "mean_basin_volumes_Å3": {"Sr": 15.7, "La": 17.9, "Mg": 4.2, "Al": 3.1, "O": 13.4}}, "ground_state": {"method": "r²SCAN", "program": "our DFT code", "energy_above_hull_meV_per_atom": 5, "magnetic_order": "none"}, "run_times": {"this_property": ["Our DFT code, r²SCAN single point with Bader charges (14 atoms, 200 k-points): 24 s on 4 vCPUs (AMD EPYC)."]}}